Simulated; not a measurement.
{"formula": "Ba5Ge4", "space_group": "C2/m", "property": "optical response and colour of a metal", "method": {"name": "r²SCAN", "program": "dft", "known_error": "In our tests on 21 metals, its reflectance near 633 nm missed the measured one by 4 percentage points in the median, but by 19 to 28 in copper, TiN and AuAl₂, and in an earlier test by 38 in VN."}, "notes": ["The spectrum is that of independent particles, without local fields or spin–orbit coupling. The free electrons' damping isn't calculated, but taken as 0.1 eV. The transitions between bands are smeared by 0.1 eV, and their lifetimes, which would smooth peaks and dips, are left out.", "A reflectance is a flat surface's at normal incidence, and the colour is that of its mirror reflection in daylight. They and ε are means over polarisations. The film is free-standing and has that mean ε, and the sunlight is AM1.5G. The sphere is far smaller than the wavelength, and a value for a range is a mean over photon energy."], "caution": "Some of these results are doubtful; see the notes after them.", "values": {"unscreened_plasma_energy_of_free_electrons_eV": null, "polarisation_of_plasmon_and_onset": "none, as they are those of the mean ε", "lowest_plasmon_eV": null, "interband_onset_eV": null, "reflectance_percent": {"450 nm": 42, "550 nm": 42, "633 nm": 44, "650 nm": 45}, "permittivity_at_633_nm": {"ε1": 5.8, "ε2": 15}, "interband_ε2": {"0.5 eV": 17, "0.75 eV": 10, "1 eV": 11, "1.25 eV": 13, "1.5 eV": 15, "2 eV": 14, "3 eV": 12, "5 eV": 6.1}, "colour_CIELAB": {"L*": 71, "a*": 1, "b*": 0, "C*": 1}, "sunlight_absorbed_by_an_opaque_piece_percent": 57, "daylight_through_a_10_nm_film_percent": 33, "width_of_hyperbolic_range_eV": 0.0, "absorption_of_a_small_sphere_in_water_um2_per_um3": {"400 to 700 nm": 15, "700 to 1350 nm": 4.2}, "mean_interband_ε2_from_800_to_2500_nm": 12}, "structure": {"cell": {"a": 11.914, "b": 5.124, "c": 11.156, "beta": 112.91}, "sites": [["Ba", "2a", 0, 0, 0], ["Ba", "4i", 0.102, 0, 0.4004], ["Ba", "4i", 0.2416, 0, 0.8211], ["Ge", "4i", 0.3993, 0, 0.3894], ["Ge", "4i", 0.4491, 0, 0.1796]], "relaxed_in": "r²SCAN", "starting_structure": "a calculated one from the Alexandria database"}, "ground_state": {"method": "r²SCAN", "program": "dft", "energy_above_hull_meV_per_atom": 34, "magnetic_order": "none"}, "notes_on_the_results": {"notes": ["In this method it is a semimetal, whose few free carriers depend on how the Fermi level is smeared. Their plasma energy comes out about 1.0 eV (1.1 along b, 1.0 at 10° from c and 0.7 nearly perpendicular to the bc plane), which is too rough to count as a value, and the plasmon gets none either.", "Up to 8 eV, the mean ε₂ of the transitions between bands has a local peak of 16 at 1.8 eV. It is already over 1 at 0.3 eV, the lowest energy that is looked at, so no onset is given.", "At 633 nm, by axis, ε is 1.9 + 19i at 13° from c, 7.1 + 15i at 10° from a and 8.3 + 12i along b. Depending on the polarisation, the reflectance runs from 39 to 51%, a contrast of 12 points.", "The absorption of a small sphere of it in water has no strong, clear peak between 0.5 and 5 eV, but rises to 82 μm² per μm³ by 5 eV. The sphere's plasmon needs ε₁ near −3.5 and a small ε₂.", "From 3.86 eV to 4.90 eV, ε₁ is negative for one polarisation and positive for another, and that is the widest of several such stretches. But to count as hyperbolic it has to be larger in size than ε₂ in both, and no such range is 0.05 eV wide. Within that stretch it comes nearest at 4.20 eV, where ε is −3.4 + 7.2i at 8° from c and 0.37 + 7.4i along b."]}, "run_times": {"this_property": ["r²SCAN single point with independent-particle optics (9 atoms, 240 k-points, 163 bands, k·p interpolation between the k-points): 61 s on 16 vCPUs (AMD EPYC)."]}}